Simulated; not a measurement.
{"formula": "Li2YNpF8", "space_group": "I-4", "property": "effective masses", "method": {"name": "r²SCAN without spin–orbit coupling or phonons, as the bare bands' conductivity masses, averaged over each edge's carriers at 300 K", "program": "The DFT code and BoltzTraP2 26.3.1"}, "notes": ["A carrier's mass is the harmonic mean over directions.", "The distance to the next band is the least at one k-point, among the states within 0.1 eV of the edge.", "The masses are averaged over magnetic domains.", "A density-of-states mass is that of one band with both spins which would hold as many carriers.", "The moments are held in their order, which a real crystal may have lost at 300 K. Another order, even of nearly the same energy, can halve or double a heavy mass.", "Values are capped at 50 mₑ. A heavier mass is only rough, and the interpolation's noise can make it far too light.", "In reality an actinide's 5f bands are much changed by spin–orbit coupling and by correlation, which are left out, so the figures for any edge that is made of them are only a rough guide.", "Coordinates of k are in the reciprocal axes of the conventional cell.", "The remaining notes are on the crystal's structure and ground state.", "A partly filled 5f shell has several states in r²SCAN, and a calculation can end in one that is up to 0.1 eV per atom above the lowest, with another gap and another ranking of the magnetic orders.", "The ground state's moments on neptunium are the spins alone, without the orbital moments that spin–orbit coupling brings. The real moments on neptunium, and their order, may be quite different, or they may vanish.", "r²SCAN puts the filled 5f levels of neptunium too high and the empty ones too low, so the real gap may be much wider than r²SCAN's, as it was by 1.5 to 2 eV in our tests of three dioxides.", "With spin–orbit coupling a gap in r²SCAN is usually too narrow, so it needn't be nearer the real one than the gap without.", "r²SCAN can choose the wrong magnetic order, or give one to a crystal that really has none."], "caution": "Some of these results are doubtful; see the notes after them.", "values": {"electron_mass_mₑ": "over 50", "electron_masses_by_direction_mₑ": {"in the ab plane": "over 50", "along c": "over 50"}, "electron_density_of_states_mass_mₑ": 20, "effective_density_of_conduction_states_at_300_K_per_cm3": 2.2e+21, "conduction_bottom_at": "zone-boundary point k = (0.5, 0.5, 0)", "distance_to_the_next_conduction_band_of_its_spin_eV": 0.04, "distance_to_the_conduction_bottom_of_the_other_spin_eV": 0.78, "hole_mass_mₑ": "over 50", "hole_masses_by_direction_mₑ": {"in the ab plane": "over 50", "along c": "over 50"}, "hole_density_of_states_mass_mₑ": 38, "effective_density_of_valence_states_at_300_K_per_cm3": 6e+21, "valence_top_at": "zone-boundary point k = (0, 0, 1)", "distance_to_the_next_valence_band_of_its_spin_eV": 0.03, "distance_to_the_valence_top_of_the_other_spin_eV": "over 3"}, "structure": {"cell": {"a": 5.228, "c": 11.128}, "sites": [["Li", "2a", 0, 0, 0], ["Li", "2c", 0, 0.5, 0.25], ["Y", "2b", 0, 0, 0.5], ["Np", "2d", 0, 0.5, 0.75], ["F", "8g", 0.149, 0.2233, 0.3353], ["F", "8g", 0.1691, 0.7233, 0.9241]], "relaxed_in": "r²SCAN", "starting_structure": "a calculated one from the Alexandria database"}, "ground_state": {"method": "r²SCAN", "program": "dft", "energy_above_hull_meV_per_atom": 31, "magnetic_order": "ferromagnetic", "kind_of_order_is_decided_in_this_method": false}, "notes_on_the_results": {"notes": ["Electrons, whose edge lies at the zone-boundary point k = (0.5, 0.5, 0): 180 mₑ in the ab plane and 160 along c, with a harmonic mean of 170. Their density-of-states mass, that of one band with both spins which would hold as many carriers as all their valleys do, is 19.7 mₑ. At the edge's own wavevector, the next band of its spin lies 0.07 eV higher. Among the states within 0.1 eV of the edge, that vertical distance falls to about 0.04 eV. The other spin's edge lies about 0.78 eV higher.", "Holes, whose edge lies at the zone-boundary point k = (0, 0, 1): 1200 mₑ in the ab plane and 4300 along c, with a harmonic mean of 1600. Their density-of-states mass, that of one band with both spins which would hold as many carriers as all their valleys do, is 38.4 mₑ. At the edge's own wavevector, the next band of its spin lies 0.04 eV lower. Among the states within 0.1 eV of the edge, that vertical distance falls to about 0.03 eV. The other spin's edge lies about 5.29 eV lower.", "The gap of these bands, 2.05 eV, is well under HSE06's, 4.06, so their edges may be other states than the real ones, or have other shapes.", "The remaining notes are on the crystal's structure and ground state.", "The magnetic order is undecided, since the lowest states are too close to rank with confidence.", "A distortion to a lower symmetry strains the crystal by up to 0.8% and shifts atoms by up to 0.04 Å, which is averaged out in the structure that is given."], "on_the_method": {"known_error": "We have no test on magnets or on bands as narrow as its electrons' and holes', whose masses depend strongly on the functional, and whose real carriers often hop as small polarons."}}, "run_times": {"this_property": ["r²SCAN single point with band energies, 4 runs (12 atoms, 294 k-points, spin-polarised): from 1.7 min (bands at 40 k-points) to 3.5 min (bands at 320 k-points) on 16 vCPUs (Intel Xeon), summing to 10 min.", "BoltzTraP2, band interpolation and Boltzmann transport (12 atoms, 7 bands, 196 irreducible k-points): 5 s on 4 vCPUs (AMD EPYC).", "Together these used 2.7 vCPU-hours."]}}